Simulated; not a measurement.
{"formula": "Cs2EuBr2Cl2", "space_group": "I4/mmm", "property": "electric field gradients and quadrupole couplings", "method": {"name": "r²SCAN+rVV10", "program": "dft", "known_error": "In our tests on 74 crystals, none a known magnet or with a U, 83 quadrupole couplings lay typically 10% from the measured ones, but small ones can be far off, and in four salts with nearly degenerate d orbitals Fe's Mössbauer splittings were mostly 1.6 to 3 times too large."}, "notes": ["The gradients are for atoms at rest. Vzz is the tensor's principal value of largest size. A coupling is the size of eQVzz/h, for the isotope's tabulated quadrupole moment Q (Stone, IAEA, INDC(NDS)-0833, 2021).", "Spin–orbit coupling is left out, which can move the gradients at and beside Eu. In our tests it moved some heavy elements' by next to nothing, and Bi's in Bi₂Se₃ by over half.", "We haven't compared a gradient at Eu with measurement, so the known error doesn't cover it.", "The gradients are those of the magnetic state, whose order, uneven filling of the orbitals or slight distortion can give a site a gradient or an asymmetry that the structure's symmetry forbids. Where it makes a site's atoms differ, the largest is given. An NQR line leaves out the hyperfine field of that order, which would split it.", "The remaining notes are on the crystal's structure and ground state.", "r²SCAN can make the volume of a compound of divalent Eu 5% too small.", "r²SCAN puts europium's filled 4f states too high, so the real gap may be much wider than r²SCAN's.", "r²SCAN+rVV10 can choose the wrong magnetic order, or give one to a crystal that really has none."], "caution": "Some of these results are doubtful; see the notes after them.", "values": {"sites": {"Cs": {"Vzz_1e21_V_per_m2": -1.78, "asymmetry": 0.0, "isotope": "133Cs", "quadrupole_coupling_size_MHz": 0.148, "highest_NQR_line_MHz": 0.032}, "Eu": {"Vzz_1e21_V_per_m2": 2.77, "asymmetry": 0.0, "isotope": "151Eu", "quadrupole_coupling_size_MHz": 60.6, "highest_NQR_line_MHz": 18.2}, "Br": {"Vzz_1e21_V_per_m2": 1.55, "asymmetry": 0.0, "isotope": "79Br", "quadrupole_coupling_size_MHz": 11.6, "highest_NQR_line_MHz": 5.8}, "Cl": {"Vzz_1e21_V_per_m2": 1.3, "asymmetry": 0.87, "Vzz_axis": "at right angles to c (towards a neighbouring Eu)", "isotope": "35Cl", "quadrupole_coupling_size_MHz": 2.57, "highest_NQR_line_MHz": 1.44}}}, "structure": {"cell": {"a": 5.543, "c": 18.004}, "sites": [["Cs", "4e", 0, 0, 0.3622], ["Eu", "2a", 0, 0, 0], ["Br", "4e", 0, 0, 0.1656], ["Cl", "4c", 0, 0.5, 0]], "relaxed_in": "r²SCAN+rVV10", "starting_structure": "a guess, made by putting other elements into another crystal's structure, and relaxing or resizing it with learned potentials"}, "ground_state": {"method": "r²SCAN+rVV10", "program": "dft", "energy_above_hull_meV_per_atom": 22, "magnetic_order": "ferromagnetic", "kind_of_order_is_decided_in_this_method": false}, "notes_on_the_results": {"notes": ["By Löwdin's projections, Cl's p orbital along the axis of Vzz holds 1.78 electrons, and the two across it 1.83 each on average. These counts move charge from anions to cations, so they compare only between sites with like neighbours, and to about 0.03 electron. In our tests an imbalance of under 0.2 electron followed the gradient poorly.", "Where the asymmetry is near 1, Vzz's sign and axis say little.", "The remaining notes are on the crystal's structure and ground state.", "The magnetic order is undecided, since the lowest states are too close to rank with confidence."]}, "run_times": {"this_property": ["r²SCAN+rVV10 single point with electric field gradients (7 atoms, 288 k-points, spin-polarised): 27 s on 16 vCPUs (Intel Xeon).", "r²SCAN+rVV10 single point (7 atoms, 288 k-points, spin-polarised): 29 s on 16 vCPUs (Intel Xeon).", "Together these used 15 vCPU-minutes."]}}